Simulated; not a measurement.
{"material": "amorphous SiO₂/largely crystalline HfO₂ with an oxide layer of 50% Mg and 50% Tm, at 3.6×10¹⁴ cations/cm²", "family": "thinner and thicker dipole layers between amorphous silica and largely crystalline hafnia", "design": {"dopant": "Mg", "codopant": "Tm", "share": 50, "cations": 4}, "added_cations_1e14_per_cm2": {"Mg": 1.81, "Tm": 1.81}, "method": "Learned potentials made this structure. NEP89 quenched the two films, and PET-MAD relaxed them, and then, with every mass set to 25 u, melted the middle of the stack at 5000 K, held it at 3200 K for 4.5 ps, cooled it to 1400 K in 9 ps and then to 100 K, and relaxed it. r²SCAN in our DFT code at 500 eV (PAW, Γ point, dipole correction) then relaxed it for up to 12 steps, towards 0.12 eV/Å. Atoms tagged 0 stayed where the potentials put them, and those tagged 2 moved as one body. The undoped stacks' and crystalline oxides' values were calculated beforehand in our DFT code, with the same PAW files. A threshold shift is the vacuum step of a blank, which is the same stack with a layer of HfO₂, less this stack's. The learned potential is poor for open 4f shells, so it melted Lu in place of Tm, and only the DFT relaxation tells the two apart. There Tm is trivalent, with its 4f electrons held in the core, so their levels are left out of the gap. The blank's layer has as many cations as this one. What HSE06 adds to the blank is taken from a blank with eight. No cell was tested for whether bonds still join the silica to the hafnia.", "check_against_measurements": "At this dose the method failed its check. With La, Al and Y, mean shifts from the blank were 0.165 V off, where predicting no shift gives 0.166, though the three came out in the measured order. From the stack with no layer, which wasn't the check's zero, they were 0.05 V off. The measured values were interpolated or scaled from other doses, and the other elements and quantities are unchecked at this one. Measured with Mg alone, in other stacks: −0.2 V (Ritzenthaler et al., ICICDT 2015) and −0.5 V (Sato et al., VLSI Symposium 2008), both at unknown doses. No measured shift was compared for Tm.", "limits": "There is no silicon channel, gate metal or fixed charge, and the layer was put at the interface by hand. The potentials have no explicit long-range electrostatics. PET-MAD's energies favour large dipoles more than r²SCAN's do, so it probably exaggerates differences between layers. The slab's free faces can set its gap. The melt's height is fixed by an assumed volume for each oxide, which the added thickness mostly repeats.", "note": "This is one small glass. Its step scatters from glass to glass by 0.6 to 1.2 V, depending on the layer, so only the mean of many is a prediction. A state's shares are as our DFT code divides it among the atoms, and another division would give other shares.", "caution": "Some of these results are doubtful; see the notes after them.", "zero_of_the_shifts": "The blank only adds HfO₂ to HfO₂, which should shift nothing, yet its vacuum step lies 0.21 ± 0.05 V from that of the stack with no layer, for an unknown cause. So the zero of these shifts is unsure by about that much, and those from the blank were mostly more negative than the measured ones.", "threshold_shift_of_all_cells_V": {"mean": -0.26, "standard_error": 0.084, "cells": 127, "mean_from_the_stack_with_no_layer": -0.047}, "r2SCAN": {"vacuum_step_hafnia_less_silica_eV": -1.581, "slab_gap_eV": 4.309, "highest_filled_state_shares": {"Si": 0.02, "O": 0.96, "Hf": 0.02, "Tm": 0.01, "Mg": 0.0}, "lowest_empty_state_shares": {"Si": 0.0, "O": 0.4, "Hf": 0.6, "Tm": 0.0, "Mg": 0.0}, "threshold_shift_V": 0.004, "largest_force_left_eV_per_angstrom": 0.155, "dopants": {"Mg": {"effective_coordination_number": 3.78, "oxygen_bond_angstrom": 1.996, "share_of_its_oxygens_on_Si": 0.57, "share_of_its_oxygens_on_Hf": 0.71}, "Tm": {"effective_coordination_number": 4.61, "oxygen_bond_angstrom": 2.162, "share_of_its_oxygens_on_Si": 0.75, "share_of_its_oxygens_on_Hf": 0.5}}, "Si_O_Si_bridges": 43, "oxygens_on_one_Si": 10, "O_O_bonds": 0}, "structure_from_the_learned_potentials": {"cell_angstrom": [10.5, 10.5, 28.0], "elements": "Si O O O O Si O Si O O O O O O O O Si O O O O Si Si O Si Si Si Si O O O O O O O O O Si O O O Si Si O O O Si O Si Si Si Si O O Si O O O O O O O Si Si O O Si Si O Si O O O O O O O Hf O O O O O O Hf Hf Hf Hf Hf Hf Hf O O Hf Hf Hf Hf Hf Hf Hf Hf Hf Hf O O O O O Hf O O O Hf O O Hf O O O O O O O O O O O O O Hf O O Hf O O O O O Hf O O O O O Tm O O Mg O Mg Tm O O", "tags": "000001100110010111111111100010001000000110111110011101001001010011111110221112121112121112222121111112212212211121221112221222122211222211122112111111111", "positions_angstrom": [[9.438, 1.567, 7.512], [3.667, 6.087, 7.671], [10.252, 8.343, 5.891], [7.912, 2.169, 7.664], [0.241, 3.894, 8.793], [0.862, 9.444, 10.953], [8.697, 1.392, 13.185], [0.986, 3.529, 7.419], [6.335, 0.138, 7.426], [8.774, 4.36, 10.668], [3.914, 0.578, 11.223], [3.45, 8.221, 9.194], [4.907, 9.695, 5.534], [6.952, 1.382, 15.407], [9.073, 8.654, 8.39], [2.586, 3.577, 11.764], [1.04, 3.817, 11.927], [6.317, 1.03, 11.927], [0.646, 5.138, 11.051], [4.182, 9.531, 13.495], [2.022, 9.255, 12.084], [6.418, 7.098, 10.869], [7.658, 1.915, 12.061], [0.648, 3.758, 13.506], [10.047, 4.92, 9.854], [6.342, 1.71, 7.781], [2.511, 9.424, 8.604], [1.383, 8.343, 6.095], [10.272, 0.063, 11.317], [2.467, 2.821, 7.542], [5.47, 8.047, 7.475], [5.261, 2.635, 6.965], [7.333, 3.412, 12.533], [9.355, 0.16, 6.731], [1.267, 4.969, 6.745], [10.402, 2.577, 6.656], [9.43, 6.233, 9.131], [3.481, 10.419, 5.946], [10.253, 1.352, 8.906], [1.692, 10.143, 9.745], [5.531, 6.586, 9.574], [2.72, 5.62, 6.425], [3.279, 1.81, 14.691], [0.347, 2.504, 11.279], [5.738, 1.654, 9.34], [6.887, 5.816, 11.73], [4.016, 3.818, 12.47], [7.583, 8.795, 6.146], [6.082, 9.27, 6.611], [5.179, 1.574, 10.867], [3.211, 10.331, 12.506], [9.201, 7.732, 9.678], [2.229, 6.995, 5.661], [10.421, 1.305, 17.944], [9.071, 9.065, 6.802], [2.196, 9.582, 5.376], [8.396, 1.735, 10.638], [1.453, 8.596, 7.701], [3.56, 4.339, 5.758], [7.803, 7.862, 10.446], [3.37, 10.364, 7.586], [0.027, 8.121, 10.566], [4.518, 7.212, 8.483], [3.714, 2.834, 6.445], [0.327, 8.533, 17.005], [4.235, 5.341, 12.794], [8.238, 0.73, 14.614], [8.059, 4.792, 12.085], [4.065, 2.965, 13.875], [9.962, 1.428, 10.491], [4.926, 3.1, 11.322], [3.457, 1.497, 5.515], [0.261, 9.838, 20.598], [3.765, 2.064, 20.806], [7.804, 9.734, 14.351], [10.271, 4.104, 16.544], [5.261, 0.552, 18.123], [7.264, 0.592, 22.186], [5.624, 3.364, 18.931], [7.259, 9.838, 20.599], [3.916, 3.196, 17.084], [1.506, 6.423, 15.155], [3.811, 6.065, 16.827], [5.511, 6.998, 22.617], [7.208, 4.861, 18.478], [3.763, 0.59, 22.185], [9.008, 2.385, 17.088], [7.066, 10.009, 18.546], [2.085, 7.31, 16.825], [2.012, 8.429, 21.082], [9.012, 3.182, 21.102], [9.01, 4.556, 22.571], [2.013, 1.742, 22.622], [8.796, 7.625, 17.085], [5.512, 8.428, 21.082], [0.454, 9.951, 18.463], [10.363, 5.327, 14.784], [5.697, 2.207, 17.018], [5.418, 7.28, 17.111], [3.76, 4.689, 18.393], [3.711, 9.796, 18.5], [7.261, 5.848, 22.196], [3.761, 5.849, 22.196], [1.932, 2.171, 15.503], [9.011, 6.997, 22.617], [5.51, 9.803, 22.549], [9.578, 1.246, 15.421], [2.01, 4.556, 22.571], [5.513, 3.18, 21.103], [2.035, 8.596, 18.991], [4.395, 1.02, 15.571], [2.243, 0.507, 18.178], [0.261, 5.848, 22.195], [5.457, 7.643, 15.091], [3.76, 4.588, 20.617], [0.263, 0.592, 22.185], [7.063, 8.918, 16.875], [5.488, 8.584, 18.94], [7.189, 6.344, 17.061], [0.261, 4.59, 20.615], [5.512, 4.557, 22.57], [7.262, 4.59, 20.616], [8.962, 9.059, 18.824], [0.262, 2.067, 20.806], [9.015, 9.801, 22.55], [2.011, 6.998, 22.615], [2.452, 0.949, 13.467], [3.762, 7.312, 20.8], [0.261, 7.311, 20.798], [9.012, 8.427, 21.082], [5.422, 5.868, 18.725], [9.008, 3.522, 18.93], [2.014, 3.181, 21.102], [9.013, 1.74, 22.624], [7.262, 7.311, 20.799], [7.264, 2.066, 20.808], [1.778, 5.955, 18.247], [7.242, 3.617, 16.885], [0.189, 4.776, 18.528], [5.515, 1.741, 22.624], [2.013, 9.803, 22.55], [9.22, 6.157, 18.481], [9.327, 6.814, 15.452], [3.757, 9.837, 20.597], [4.406, 7.298, 13.327], [5.52, 8.012, 11.79], [3.685, 8.661, 16.844], [0.522, 1.863, 14.163], [7.621, 1.273, 17.961], [2.03, 2.232, 17.417], [5.788, 9.787, 14.961], [1.926, 3.5, 18.931], [9.062, 5.313, 13.219]]}, "structure_after_r2SCAN": {"cell_angstrom": [10.5, 10.5, 28.0], "elements": "Si O O O O Si O Si O O O O O O O O Si O O O O Si Si O Si Si Si Si O O O O O O O O O Si O O O Si Si O O O Si O Si Si Si Si O O Si O O O O O O O Si Si O O Si Si O Si O O O O O O O Hf O O O O O O Hf Hf Hf Hf Hf Hf Hf O O Hf Hf Hf Hf Hf Hf Hf Hf Hf Hf O O O O O Hf O O O Hf O O Hf O O O O O O O O O O O O O Hf O O Hf O O O O O Hf O O O O O Tm O O Mg O Mg Tm O O", "tags": "000001100110010111111111100010001000000110111110011101001001010011111110221112121112121112222121111112212212211121221112221222122211222211122112111111111", "positions_angstrom": [[9.438, 1.567, 7.512], [3.667, 6.087, 7.671], [10.252, 8.343, 5.891], [7.912, 2.169, 7.664], [0.241, 3.894, 8.793], [0.869, 9.415, 10.939], [8.654, 1.046, 13.144], [0.986, 3.529, 7.419], [6.335, 0.138, 7.426], [8.732, 4.275, 10.583], [3.84, 0.684, 11.093], [3.45, 8.221, 9.194], [4.907, 9.695, 5.534], [7.054, 1.376, 15.333], [9.073, 8.654, 8.39], [2.48, 3.635, 11.871], [0.922, 3.836, 11.978], [6.237, 1.035, 11.91], [0.564, 5.145, 11.073], [4.247, 9.717, 13.332], [2.085, 9.219, 12.032], [6.38, 6.997, 10.886], [7.664, 1.762, 12.08], [0.392, 3.738, 13.514], [10.017, 4.904, 9.838], [6.342, 1.71, 7.781], [2.511, 9.424, 8.604], [1.383, 8.343, 6.095], [10.334, 0.063, 11.343], [2.467, 2.821, 7.542], [5.47, 8.047, 7.475], [5.261, 2.635, 6.965], [7.491, 3.275, 12.593], [9.355, 0.16, 6.731], [1.267, 4.969, 6.745], [10.402, 2.577, 6.656], [9.43, 6.233, 9.131], [3.481, 10.419, 5.946], [10.253, 1.352, 8.906], [1.677, 10.137, 9.732], [5.5, 6.57, 9.57], [2.72, 5.62, 6.425], [3.093, 1.826, 14.646], [0.302, 2.507, 11.284], [5.739, 1.739, 9.342], [6.74, 5.594, 11.587], [3.926, 3.872, 12.534], [7.583, 8.795, 6.146], [6.082, 9.27, 6.611], [5.143, 1.666, 10.851], [3.192, 10.431, 12.388], [9.171, 7.718, 9.681], [2.229, 6.995, 5.661], [9.326, 1.138, 18.049], [9.071, 9.065, 6.802], [2.196, 9.582, 5.376], [8.384, 1.611, 10.647], [1.453, 8.596, 7.701], [3.56, 4.339, 5.758], [7.782, 7.764, 10.484], [3.37, 10.364, 7.586], [-0.003, 8.118, 10.576], [4.518, 7.212, 8.483], [3.714, 2.834, 6.445], [-0.476, 8.503, 17.007], [4.139, 5.402, 12.85], [8.285, 0.527, 14.659], [7.993, 4.698, 11.986], [3.941, 3.008, 13.934], [9.965, 1.402, 10.49], [4.868, 3.16, 11.402], [3.457, 1.497, 5.515], [-0.542, 9.851, 20.607], [2.962, 2.077, 20.815], [7.786, 9.518, 14.646], [9.698, 3.917, 16.544], [4.425, 0.633, 18.356], [6.461, 0.605, 22.196], [4.856, 3.407, 19.009], [6.456, 9.851, 20.609], [3.16, 3.29, 17.157], [0.868, 6.492, 15.172], [3.044, 6.147, 16.864], [4.708, 7.012, 22.627], [6.497, 4.915, 18.471], [2.96, 0.603, 22.194], [8.23, 2.307, 16.928], [6.269, 10.039, 18.58], [1.326, 7.369, 16.888], [1.209, 8.442, 21.092], [8.21, 3.195, 21.111], [8.207, 4.569, 22.58], [1.21, 1.755, 22.631], [8.06, 7.597, 17.04], [4.709, 8.442, 21.091], [-0.395, 9.918, 18.479], [9.903, 5.252, 14.789], [4.941, 2.298, 17.274], [4.64, 7.356, 17.124], [2.955, 4.791, 18.43], [2.871, 9.874, 18.506], [6.458, 5.862, 22.206], [2.958, 5.862, 22.205], [1.708, 2.098, 15.398], [8.208, 7.011, 22.626], [4.708, 9.816, 22.558], [9.55, 1.168, 15.45], [1.207, 4.569, 22.58], [4.71, 3.194, 21.112], [1.252, 8.603, 18.995], [4.2, 1.075, 15.594], [1.359, 0.534, 18.078], [-0.542, 5.861, 22.204], [4.841, 7.796, 15.118], [2.957, 4.602, 20.626], [-0.54, 0.605, 22.194], [6.333, 8.986, 16.899], [4.684, 8.62, 18.927], [6.402, 6.405, 17.071], [-0.542, 4.603, 20.625], [4.709, 4.57, 22.58], [6.459, 4.604, 20.625], [8.145, 8.979, 18.866], [-0.541, 2.08, 20.816], [8.212, 9.814, 22.559], [1.208, 7.011, 22.625], [2.376, 0.982, 13.353], [2.959, 7.325, 20.81], [-0.542, 7.325, 20.808], [8.209, 8.441, 21.092], [4.666, 5.89, 18.724], [8.213, 3.504, 18.898], [1.211, 3.194, 21.111], [8.21, 1.754, 22.633], [6.459, 7.325, 20.808], [6.461, 2.08, 20.817], [0.995, 5.935, 18.256], [6.467, 3.636, 16.892], [-0.587, 4.689, 18.52], [4.712, 1.754, 22.634], [1.21, 9.816, 22.56], [8.443, 6.113, 18.456], [8.668, 6.472, 15.614], [2.954, 9.85, 20.606], [4.063, 7.428, 13.212], [5.524, 7.901, 11.86], [2.884, 8.721, 16.865], [0.328, 1.806, 14.068], [6.726, 1.299, 17.9], [1.362, 2.304, 17.291], [5.659, 9.836, 14.959], [1.126, 3.464, 18.931], [8.919, 5.436, 13.064]]}, "notes_on_the_results": {"known_limit": "Where our DFT code holds a lanthanide's 4f shell in the core, it uses pslibrary's PAW files with an added f projector. That projector was set by agreement with VASP, so a repeat in VASP isn't wholly independent. "}, "run_times": ["melt and quench of 2 cells with the learned potential PET-MAD, 64 runs (153 atoms): 1,889 to 3,567 s each on 4 vCPUs (AMD EPYC, Intel Xeon).", "r²SCAN relaxation in our DFT code, 128 runs (153 atoms): 100 to 646 s each on 16 vCPUs (AMD EPYC, Intel Xeon).", "HSE06 single point in our DFT code, 4 runs (153 atoms): 414 to 759 s each on 16 vCPUs (AMD EPYC)."]}